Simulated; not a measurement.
{"formula": "FeCuAl2", "space_group": "P4/mmm", "property": "optical response and colour of a metal", "method": {"name": "r²SCAN", "program": "dft", "known_error": "In our tests on 21 metals, its reflectance near 633 nm missed the measured one by 4 percentage points in the median, but by 19 to 28 in copper, TiN and AuAl₂, and in an earlier test by 38 in VN."}, "notes": ["The spectrum is that of independent particles, without local fields or spin–orbit coupling. The free electrons' damping isn't calculated, but taken as 0.1 eV. The transitions between bands are smeared by 0.1 eV, and their lifetimes, which would smooth peaks and dips, are left out.", "A reflectance is a flat surface's at normal incidence, and the colour is that of its mirror reflection in daylight. They and ε are means over polarisations. The film is free-standing and has that mean ε, and the sunlight is AM1.5G. The sphere is far smaller than the wavelength, and a value for a range is a mean over photon energy. The dip is the lowest clear local minimum from 390 to 750 nm, and its place is only rough.", "r²SCAN puts the filled d bands of Cu too high, so any transitions from them begin too low, in a true metal by some tenths of an eV. These are the figures of the magnetic order that is given, and can change much with that order. The plasma energy and colour can be far off if the moments are false.", "The lowest plasmon is taken as the first energy at which ε₁ rises through zero with an ε₂ under 2, or under 5 if that zero is sharp. The strongest peak of energy loss can lie far higher. Over 8 eV ε₁ often grazes zero, so the plasmon can be many eV wide, and another zero could have counted. Its energy hasn't been tested against measurement.", "The remaining notes are on the crystal's structure and ground state.", "r²SCAN can give a metal moments that are too large, or that the real one lacks, and can choose the wrong order."], "values": {"unscreened_plasma_energy_of_free_electrons_eV": 4.28, "least_unscreened_plasma_energy_over_polarisations_eV": 4.15, "polarisation_of_plasmon_and_onset": "none, as they are those of the mean ε", "lowest_plasmon_eV": 18.06, "interband_onset_eV": null, "reflectance_percent": {"450 nm": 48, "550 nm": 47, "633 nm": 58, "650 nm": 59}, "permittivity_at_633_nm": {"ε1": -4.3, "ε2": 19}, "dip_in_reflectance": {"wavelength_nm": 490, "reflectance_percent": 45}, "interband_ε2": {"0.5 eV": 41, "0.75 eV": 22, "1 eV": 19, "1.25 eV": 33, "1.5 eV": 33, "2 eV": 17, "3 eV": 18, "5 eV": 9.8}, "plasmonic_quality_−ε1/ε2_at_633_nm": 0.23, "colour_CIELAB": {"L*": 75, "a*": 8, "b*": 1, "C*": 8}, "sunlight_absorbed_by_an_opaque_piece_percent": 43, "daylight_through_a_10_nm_film_percent": 29, "width_of_hyperbolic_range_eV": 0.0, "absorption_of_a_small_sphere_in_water_um2_per_um3": {"400 to 700 nm": 14, "700 to 1350 nm": 4.6}, "mean_interband_ε2_from_800_to_2500_nm": 27}, "structure": {"cell": {"a": 4.081, "c": 3.012}, "sites": [["Fe", "1a", 0, 0, 0], ["Cu", "1c", 0.5, 0.5, 0], ["Al", "2e", 0, 0.5, 0.5]], "relaxed_in": "r²SCAN", "starting_structure": "a calculated one from the Alexandria database"}, "ground_state": {"method": "r²SCAN", "program": "dft", "energy_above_hull_meV_per_atom": 0, "magnetic_order": "antiferromagnetic"}, "notes_on_the_results": {"notes": ["The free electrons' plasma energy is 4.28 eV (4.2 across c and 4.5 along c). The mean ε₁ first rises through zero at 0.92 eV, but with an ε₂ of 18 that is too damped to count as a plasmon. The lowest zero that is sharp, or has little loss, is the plasmon at 18.06 eV.", "Up to 8 eV, the mean ε₂ of the transitions between bands has local peaks of 36 at 1.4 eV and 19 at 2.9 eV. It is already over 1 at 0.3 eV, the lowest energy that is looked at, so no onset is given. A clear window, in which it stays under 1 just above the plasmon, is looked for only where the plasmon lies under 5 eV.", "The absorption of a small sphere of it in water has no strong, clear peak between 0.5 and 5 eV, but rises to 53 μm² per μm³ by 5 eV. The sphere's plasmon needs ε₁ near −3.5 and a small ε₂.", "From 1.45 eV to 1.70 eV, ε₁ is negative for one polarisation and positive for another, and that is the widest of several such stretches. But to count as hyperbolic it has to be larger in size than ε₂ in both, and no such range is 0.05 eV wide. Within that stretch it comes nearest at 1.56 eV, where ε is −5.5 + 32i across c and 3.3 + 27i along c."]}, "run_times": {"this_property": ["r²SCAN single point with independent-particle optics (8 atoms, 864 k-points, 86 bands, k·p interpolation between the k-points, spin-polarised): 2.5 min on 4 vCPUs (Intel Xeon)."]}}